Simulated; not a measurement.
{"formula": "SnI4", "space_group": "P-43m", "property": "refractive index and optical absorption", "method": {"name": "r²SCAN with spin–orbit coupling, by independent particles, with the shift that would give HSE06's gap without the coupling, and without excitons, local fields or phonons", "program": "dft", "known_error": "In our tests it missed 15 measured gaps of compounds of Tl, Pb or Bi by 0.4 eV on average, mostly too low, and eight refractive indices were 4% too high."}, "notes": ["Each transition is smeared by 0.1 eV, which limits how well an onset is placed.", "The onsets rest on HSE06's gap, which is too narrow in such crystals, and leave out excitons, which lower a real edge and so take back much of that error, or reverse it. In our two tests, that gap lay 0.3 and 0.4 eV above the measured edge of absorption.", "The remaining notes are on the crystal's structure and ground state.", "A real form can lie above another if it is made at high pressure or temperature. DFT can also misrank two forms, as r²SCAN puts rutile above anatase, and hcp Co above bcc.", "With spin–orbit coupling a gap in r²SCAN+rVV10 is usually too narrow, so it needn't be nearer the real one than the gap without."], "caution": "Some of these results are doubtful; see the notes after them.", "structure": {"cell": {"a": 6.084}, "sites": [["Sn", "1a", 0, 0, 0], ["I", "4e", 0.2549, 0.2549, 0.2549]], "relaxed_in": "r²SCAN+rVV10", "starting_structure": "a calculated one from the Materials Project"}, "values": {"refractive_index_at_long_wavelengths": 2.18, "electronic_permittivity": 4.74, "refractive_index_at_589_nm": 2.34, "abbe_number": null, "onset_of_direct_absorption_at_1_per_μm_eV": 1.47, "onset_above_band_gap_eV": 0.06, "onset_of_direct_absorption_at_10_per_μm_eV": 2.9, "direct_absorption_at_589_nm_per_μm": 3.4, "efficiency_of_an_ideal_solar_cell_0.5_μm_thick_by_direct_absorption_percent": 29.7}, "measured": ["Measured on SnI4 (Pa-3): refractive index 2.106 (at 589 nm, 298 K).", "Measured on SnI4 (cubic, Pa-3): refractive index 2.106 (at 589 nm)."], "ground_state": {"method": "r²SCAN+rVV10", "program": "dft", "energy_above_hull_meV_per_atom": 31, "magnetic_order": "none"}, "notes_on_the_results": {"notes": ["Every transition is moved up by 0.54 eV, which without the coupling would make the least direct gap 1.69 eV, as in HSE06. The coupling narrows r²SCAN's least direct gap by 0.27 eV, to 0.87 eV, which the shift makes 1.41 eV. It narrows r²SCAN's band gap by 0.27 eV, and the same change turns the 1.68 eV in HSE06 into 1.41 eV.", "Up to 8 eV, the mean ε₂, smoothed by 0.1 eV, has peaks of 2.0 at 3.4 eV and 8.3 at 5.6 eV.", "Light of 589 nm lies above the direct gap, so the index there is the real part of a complex one, which we haven't tested and which can change fast with the wavelength. The index rises by 0.0075 from 656 to 486 nm, for an Abbe number of 179.6, which doesn't count, since the crystal absorbs at or near those wavelengths.", "Sunlight (AM1.5G) offers 32.5 mA/cm² above the band gap of 1.41 eV, of which a film 500 nm thick on a mirror, with no reflection at its front, absorbs 29.1. With only the radiative loss of a perfect absorber with that gap, a film's efficiency would be 29.7%.", "Without the coupling, by the same functional and shift, absorption would reach 1 per μm at 1.73 eV, which is 0.05 eV above its band gap of 1.68 eV; at 589 nm the absorption would be 2.8 per μm and the index 2.32; a film's efficiency would be 26.2%.", "The remaining notes are on the crystal's structure and ground state.", "The crystal lies 31 meV per atom above another structure of this formula, a measured one (COD 2310817) in space group Pa-3.", "In our tests on crystals of molecules, so narrow a gap in r²SCAN+rVV10 was typically 25 to 40% narrower than HSE06's, which may itself be too narrow."]}, "run_times": {"this_property": ["r²SCAN single point, 2 runs (5 atoms): 3 s (54 k-points) and 5 s (256 k-points) on 4 vCPUs (AMD EPYC).", "r²SCAN single point with band energies, 2 runs (5 atoms, 54 k-points): 3 s (bands at 4 k-points) and 4 s (bands at 19 k-points) on 4 vCPUs (AMD EPYC).", "HSE06 single point with band energies (5 atoms, 5×5×5 k-mesh, bands at 3 k-points): 29 s on 16 vCPUs (Intel Xeon).", "r²SCAN+SOC single point with band energies (5 atoms, 54 k-points, with a search for the band edges over many further k-points): 5 s on 16 vCPUs (Intel Xeon).", "r²SCAN+SOC single point with independent-particle optics (5 atoms, 128 k-points, 16,000-point k-mesh for the optics, 158 bands): 6.2 min on 16 vCPUs (Intel Xeon).", "r²SCAN single point with independent-particle optics (5 atoms, 128 k-points, 16,000-point k-mesh for the optics, 79 bands): 2.0 min on 16 vCPUs (Intel Xeon).", "r²SCAN single point with independent-particle optics (5 atoms, 5×5×5 k-mesh, 79 bands, k·p interpolation between the k-points): 13 s on 4 vCPUs (AMD EPYC).", "Together these used 2.4 vCPU-hours."]}}